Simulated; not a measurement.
{"property": "core-level binding energies and their shifts (XPS)", "surface": "β-Si₃N₄(0001) with 6.0 NH₂ and 6.0 NH per nm²", "species": "H2Se (hydrogen selenide), after a reaction on the surface. It is split into HSe (with no bond to the surface) and H (bonded to the surface's N). Within the adsorbate 1 Se–H bond opened.", "structure_from": "r²SCAN+rVV10 in our DFT code relaxed it, after a search with a learned potential. That search was for the whole adsorbate and met this product on the way, so other products may lie lower, and the barrier to it wasn't calculated. In that functional it lies at -0.39 eV from the clean slab and the free adsorbate.", "series": ["Core levels of the products of the adsorption of the hydrides of Ge, As, Se and Br on β-Si₃N₄(0001) with 6.0 NH₂ and 6.0 NH per nm², changing the element", "Core levels of the products of the adsorption of the hydrides of group 16 on β-Si₃N₄(0001) with 6.0 NH₂ and 6.0 NH per nm², changing the element", "Core levels of the products of the adsorption of H2Se on the metals, nitrides and oxides that meet in selective deposition, changing the surface"], "slab": "The slab was cut from the bulk crystal, with five atomic planes. Its lowest layers are held at the bulk's places, and their cut bonds are capped with H. Its top was annealed with the learned potential PET-MAD-S 1.6, and r²SCAN+rVV10 then chose among several forms. Here its cell has 45 Si, 69 N, 47 H and Se in all, on 1.50 nm², which makes 0.67 of the added species per nm². The crystal's own narrow channels run straight through the slab, to its held back.", "definition": "A binding energy is the energy that takes one electron out of that atom's core shell, with the other electrons relaxed and the nuclei held, as in the main line of an X-ray photoelectron spectrum (XPS). It counts from the clean face's vacuum level, with the substrate's own lines held where they are on the clean face, as spectra are aligned in practice. A measured spectrum counts from the sample's Fermi level, and so lies several eV lower, so it's the distances between the lines here, the substrate's included, that compare with one. A shift is this line less the other, so that a positive one is a higher binding energy. Its initial-state part is the change in the depth of the shell's Kohn–Sham level without a hole, and its final-state part is the rest, which is negative where the hole is better screened. Satellites, multiplets and vibrations are left out.", "method": "Plane-wave PAW DFT in VASP 6.6.1, in r²SCAN, HSE06 and PBEsol, all on that one structure, with a cutoff of 450 eV, real-space projectors, Gaussian smearing of 0.05 eV, the Γ point, and the Coulomb kernel cut off across the vacuum. The PAW files are Si_GW, N_GW, H and Se_GW. Each energy is the difference of two self-consistent total energies, with and without the hole (ΔSCF). The hole is spherical and has no spin, and the rest of the core is frozen. The runs have no spin. The electron leaves the slab. Our own classical correction turns the thin slab, with a hole in every cell, into a thick solid with one hole. It treats the hole as a charge in a layered dielectric (after Komsa and Pasquarello, Phys. Rev. Lett. 110, 095505, 2013), whose permittivity is the slab's own answer to a field in r²SCAN. With a hole the bands' fillings are held, with few or no empty bands, so VASP's warnings of too few bands and of their order are expected. The energy is minimised until a step gains under 3 meV, or for at most 16 steps (twice, if those still gain over 30), in PBEsol from the ground state's orbitals, and then in each other functional from the last one's. That aims at the state which grows out of the ground state, though where the hole pulls an empty level down, electrons can drift into it. Charges are Bader's, from critic2, and count the hole's own. They're only a rough guide to a shift, since a hole makes its atom's basin swell, and the border between two atoms of one element moves easily. So a species' gain of Bader electrons overstates what the hole draws from the slab, most of all where its atom is bonded to the surface. A bond here is a distance within about 0.4 Å of the sum of two covalent radii.", "scale": "The calculation gives only differences, so each functional is made to match one measured line of each element, which no shift depends on: Se 3d5/2 at 53.1 eV from the Fermi level in 2H-NbSe₂ (as given by Merentsov et al., 2023), with HSE06 made to match r²SCAN on H2Se gas instead; N 1s at 405.52 eV in NH3 gas (as given by Jana and Herbert, 2023); Si 2p3/2 at 107.1 eV in SiH4 gas (our estimate from the 107.3 eV that Ozaki et al., 2016 give for Si 2p, which we take for the doublet's centre). ", "known_errors": "Our lab check was on OH, water and small molecules on oxides, half of them on TiO₂. r²SCAN missed 14 measured shifts between two lines of one element in one sample by 0.30 eV on average, or 11% of their mean size (HSE06 by 0.31 eV and PBEsol by 0.29 eV), and by 1.1 at most, and had the right sign in 14 of the 14 of 0.2 eV or more. It missed 4 distances between lines of unlike elements by 0.34 eV on average, or 0.16% (HSE06 by 0.26 eV and PBEsol by 0.53 eV), and by 0.5 at most. That met our own marks. It had no case like this one, with such a species on this sort of substrate, so these values' errors may be larger. The scale of Se is set in a metallic crystal, and carries over to other materials less well. On such scales r²SCAN's binding energies of gases were off from measurements by -0.1 to +0.1 eV for Sn, -1.2 to -0.3 eV for Ti, -1.1 to -0.3 eV for Cr, +0.3 to +0.4 eV for Fe and +0.2 to +0.9 eV for Co (at most 0.3%), and no other element was tested. A distance between such a line and another element's has that error too, and shifts between like compounds should be surer. On the molecules by which we chose the PAW files, r²SCAN's shifts differed on average from those of all-electron PySCF, whose whole core relaxes, by 0.03 eV for Se (2%; 2 molecules; 0.03 eV in the final-state part alone), 0.04 eV for N (1%; 8 molecules; 0.02 eV in the final-state part alone) and 0.18 eV for Si (7%; 6 molecules; 0.11 eV in the final-state part alone). In tests on a few insulators and semiconductors, a line moved by 0.03 eV on average and 0.16 at most with the holes twice as far apart, at the same coverage (21 holes, in PBEsol); by 0.03 eV on average and 0.10 at most with a thicker slab (9 holes, in PBEsol); by 0.01 eV on average and 0.08 at most with a finer k-mesh (15 holes, in PBEsol); by 0.03 eV on average and 0.13 at most with a cutoff of 600 eV and exact projectors (9 holes, in r²SCAN). Between our thin slabs of one compound, the distance of the substrate's own lines from each other varies by up to about 0.4 eV (0.7 in SrTiO₃). No shift of a surface species from a free molecule was checked against measurements, and such a one also has the error of the face's vacuum level. The lines are for this coverage, and include the field of the species in the other cells. In three PBEsol tests outside metals, a quarter of the coverage moved a line by 0.14 to 0.37 eV, or 14 to 27% of the species' change to the vacuum level. A line also depends on its structure: bonds 0.02 Å shorter moved one molecule's Hf 4f by 0.22 eV.", "substrate": {"about": "Its own lines are of a hole on one atom near the clean slab's middle, which is only 4 Å under its outermost atoms, moved by their initial-state shifts to the mean of that element's atoms there.", "binding_energy_eV": {"Si 2p3/2": {"r²SCAN": 104.67, "HSE06": 104.68, "PBEsol": 104.55}, "N 1s": {"r²SCAN": 400.42, "HSE06": 400.44, "PBEsol": 400.55}}, "standard_deviation_of_those_atoms'_levels_in_r²SCAN_eV": {"Si": 0.05, "N": 0.1}, "electronic_permittivity_in_the_slab's_middle_in_r²SCAN": 4.1, "change_of_the_vacuum_level_from_the_clean_face's_in_r²SCAN_eV": 1.17}, "lines": [{"line": "Se 3d5/2", "atom": "Se1", "which_is": "Se in HSe (which has no bond to the surface), bonded to H", "atoms_like_it_with_itself": 1, "bond_lengths_ang": {"H": [1.47]}, "hydrogen_bonds": ["accepted from N, 2.71 Å from the H", "accepted from N, 2.61 Å from the H", "accepted from N, 2.10 Å from the H", "accepted from N, 2.61 Å from the H"], "height_over_the_clean_face's_outermost_heavy_atom_ang": 2.0, "binding_energy_eV": {"r²SCAN": 56.95, "HSE06": 56.91, "PBEsol": 56.82}, "shifts": [{"from": "free H2Se's Se bonded to 2 H", "eV": {"r²SCAN": -5.52, "HSE06": -5.56, "PBEsol": -5.39}, "initial-state_part_in_r²SCAN_eV": -3.56, "final-state_part_in_r²SCAN_eV": -1.96}], "in_r²SCAN": {"bader_charge_without_and_with_the_hole_e": [-0.59, -0.14], "species'_gain_of_bader_electrons_with_the_hole": 0.22, "correction_for_the_hole's_images_already_included_eV": 2.38}}, {"line": "N 1s", "atom": "N2", "which_is": "surface N bonded to 3 H and Si", "atoms_like_it_with_itself": 1, "bond_lengths_ang": {"H": [1.02, 1.04, 1.09], "Si": [1.82]}, "hydrogen_bonds": ["donated to N, 1.82 Å from the H", "donated to Se, 2.10 Å from the H"], "height_over_the_clean_face's_outermost_heavy_atom_ang": 0.0, "binding_energy_eV": {"r²SCAN": 403.74, "HSE06": 403.77, "PBEsol": 403.64}, "shifts": [{"from": "the substrate's own line", "eV": {"r²SCAN": 3.32, "HSE06": 3.34, "PBEsol": 3.09}, "initial-state_part_in_r²SCAN_eV": 2.52, "final-state_part_in_r²SCAN_eV": 0.8}], "in_r²SCAN": {"bader_charge_without_and_with_the_hole_e": [-1.53, -1.42], "correction_for_the_hole's_images_already_included_eV": 2.13}}], "agreement_of_the_functionals": {"shifts_whose_sign_they_agree_on": 2, "shifts_whose_sign_they_disagree_on": 0, "their_mean_span": "0.21 eV, or 5% of the shifts' mean size"}, "clean_face's_top_atoms'_binding_energies_in_r²SCAN_eV": ["N bonded to 2 H and Si, 0.0 Å deep: 402.16", "N bonded to H and 2 Si, 1.5 Å deep: 400.95", "N bonded to 3 Si, 1.2 Å deep: 400.59", "N bonded to 3 Si, 2.9 Å deep: 400.64"], "structure": {"about": "In Å, with z along the outward normal. The atoms with lines are numbered, and the rest of the species and the slab's nearest atoms follow.", "cell_ang": [[13.158, 0.0, 0.0], [-6.579, 11.395, 0.0], [0.0, 0.0, 22.0]], "atoms": ["Se1 0.00 0.00 0.00", "N2 2.00 -1.44 -2.01", "H 1.13 0.45 0.82", "H 2.30 -2.17 -1.37", "H 2.85 -0.90 -2.30", "H 1.32 -0.83 -1.41", "Si 1.32 -2.22 -3.51", "H -0.66 1.96 -1.59", "H -1.90 -1.35 -1.18", "H 0.10 0.56 -2.64", "N 2.01 -3.77 -3.51", "N 3.86 0.04 -3.49", "N -0.36 -2.41 -3.28", "N 1.88 -1.40 -4.90", "H 3.60 0.84 -2.89", "H 1.55 -4.40 -2.86", "H 3.47 -4.26 -1.88", "N -0.37 0.31 -3.52", "Si 2.88 0.03 -4.90", "N -2.42 -1.14 -2.03", "N -0.42 2.86 -1.99", "H -3.04 -0.37 -1.86"]}, "run_times": ["the ground state of a slab in VASP, in PBEsol and then r²SCAN and then HSE06, with its answer to a field (162 atoms): 1,482 s on 16 vCPUs (AMD EPYC).", "a core hole of a slab in VASP, in PBEsol and then r²SCAN and then HSE06, 2 runs (162 atoms): 734 to 910 s each on 16 vCPUs (AMD EPYC)."]}